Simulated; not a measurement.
{"material": "ZrOs on Ge(110)", "family": "metallic compounds on silicon and germanium", "design": {"semiconductor": "Ge", "face": "(110)", "contact": "ZrOs"}, "name": "ZrOs on Ge(110)", "semiconductor": "Ge", "semiconductor_face": "(110)", "contact": "ZrOs", "contact_structure": "relaxed from COD 1523503", "contact_space_group": "Pm-3m", "spin": "none, so any magnetic order is left out", "terminating_element": null, "segregated_element": null, "method": "Periodic cells of alternating semiconductor and contact, each with two interfaces and its own orientation of the contact, which takes the strain. The learned potential PET-MAD chose each cell's endings and arrangement. Our DFT code then relaxed all but the semiconductor's middle in r²SCAN (PAW, 480 eV). A barrier joins r²SCAN's Fermi level to the bulk's HSE06 band edges through the electrostatic potential in that middle, with spin–orbit coupling in the valence edge. It and the interface energy are means of the cell's two interfaces. The interface energy is against the bulk semiconductor and the strained contact, whose strain energy is the learned potential's, at the chemical potentials given, which are in the middle of any range that is left free, and against the pure element for any added atoms. That with no reservoir has each cell at the potentials that favour it least, of those that the two crystals allow. A relaxation has settled once its forces are under 0.12 eV/Å and the next step promises under 0.03 eV, or once they are under 0.35 eV/Å and two steps have gained under 0.03 eV.", "check_against_measurements": {"summary": "This method failed its comparison with measurements on such contacts. Against published barriers of 12 compound contacts on Si and Ge, half of them sputtered nitrides and most with one reading, it was 0.30 eV off (root mean square). The difference between two contacts was 0.36 eV off, which is worse than the 0.26 eV of predicting none, and had the right sign in only 7 of 18 pairs that differ by 0.2 eV or more. Three of the nitrides, including the worst miss, had an amorphous layer at the interface, which the calculation lacks, but it fails without them too. SiGe and interface energies are unchecked. So these values are this method's, and aren't known to be a real contact's.", "properties": {}}, "known_limit": "In the comparison with measurements, six of the seven contacts on Ge whose electron barriers were calculated under 0.35 eV measure 0.49 to 0.60 eV. So a low calculated electron barrier on Ge, or a high one for holes, is probably not a real contact's.", "notes": ["every interface is clean and at 0 K; the search lets the outer 3 to 4 Å of each crystal mix, which for a reactive metal can take up most or all of the contact, as that may be only 11 Å thick", "the search is short and can miss the lowest arrangement, and the barriers have no image lowering or band bending", "the k-mesh is shifted to leave out the zone's centre, so states at a band's very edge aren't sampled; a negative barrier means that the Fermi level lies in the band, and its size is rough", "VASP supplied the band edges' small steps from the k-mesh to the true extrema, and the spin–orbit shift"], "caution": "Some of these results are doubtful; see the notes after them.", "electron_barrier_eV": 0.31, "hole_barrier_eV": 0.34, "hse06_band_gap_eV": 0.65, "interface_energy_J_per_m2": 0.47, "interface_energy_with_no_reservoir_J_per_m2": 1.24, "values_are": "means over the cells", "cells_without_a_result": 0, "barrier_standard_error_eV": 0.14, "barrier_standard_error_is": "from the 0.14 eV by which such a contact's cells usually scatter", "chemical_potentials_against_the_elements_eV": {"Ge": 0.0, "Zr": -0.63, "Os": -0.63}, "cells": [{"contact_face": "(110)", "contact_strains_percent": [0.1, 0.1], "area_angstrom2": 45.6, "formula": "Ge50Os14Zr21", "electron_barrier_eV": 0.31, "hole_barrier_eV": 0.34, "interface_energy_J_per_m2": 0.47, "depth_of_the_deepest_atom_whose_bonding_differs_from_the_bulks_angstrom": 4.1, "k_mesh": [6, 4, 1], "largest_force_eV_per_angstrom": 0.082, "relaxation_settled": true, "thickest_mixed_layer_angstrom": 3.2, "contact_atoms": 35, "contact_atoms_over_3.6_angstrom_from_the_semiconductors": 12, "structure_from_the_learned_potential": {"lattice_angstrom": [[0.0, 5.676, 0.0], [-8.027, 0.0, 0.0], [3.509, -2.754, 37.94]], "species": ["Zr", "Zr", "Zr", "Os", "Os", "Os", "Os", "Ge", "Zr", "Zr", "Zr", "Ge", "Ge", "Ge", "Ge", "Zr", "Zr", "Ge", "Ge", "Ge", "Ge", "Ge", "Ge", "Ge", "Ge", "Ge", "Ge", "Ge", "Ge", "Ge", "Ge", "Ge", "Ge", "Ge", "Ge", "Ge", "Ge", "Ge", "Ge", "Ge", "Ge", "Ge", "Ge", "Ge", "Ge", "Ge", "Ge", "Ge", "Ge", "Ge", "Ge", "Ge", "Ge", "Ge", "Ge", "Ge", "Ge", "Ge", "Zr", "Ge", "Ge", "Zr", "Zr", "Zr", "Os", "Ge", "Ge", "Os", "Zr", "Os", "Os", "Zr", "Zr", "Zr", "Zr", "Zr", "Os", "Os", "Os", "Zr", "Zr", "Zr", "Os", "Os", "Os"], "cartesian_positions_angstrom": [[-1.951, 2.411, -16.053], [-4.674, 0.456, -16.088], [-7.367, 4.256, -16.012], [-2.008, 5.252, -16.039], [-7.319, 1.405, -16.03], [-4.657, 3.301, -16.011], [-5.96, 5.187, -13.857], [-3.414, 1.338, -13.75], [-3.219, 4.181, -13.681], [-0.725, 0.722, -13.65], [-5.954, 2.329, -13.639], [-0.363, 3.546, -13.372], [-6.786, 0.412, -11.62], [-5.277, 4.061, -11.562], [-1.707, 4.533, -11.372], [-2.552, 1.773, -11.099], [-7.669, 2.823, -10.504], [-5.113, 1.85, -10.302], [-3.838, 5.279, -10.047], [-0.423, 0.262, -9.774], [-2.08, 2.626, -8.245], [-6.013, 2.833, -8.047], [-0.136, 4.213, -7.974], [-3.97, 4.177, -7.904], [-6.02, 1.419, -6.02], [-2.007, 1.419, -6.02], [-4.013, 0.0, -6.02], [0.0, 0.0, -6.02], [-4.013, 4.257, -4.013], [0.0, 4.257, -4.013], [-2.007, 2.838, -4.013], [-6.02, 2.838, -4.013], [-2.007, 1.419, -2.007], [-6.02, 1.419, -2.007], [0.0, 0.0, -2.007], [-4.013, 0.0, -2.007], [0.0, 4.257, 0.0], [-4.013, 4.257, 0.0], [-6.02, 2.838, 0.0], [-2.007, 2.838, 0.0], [-6.02, 1.419, 2.007], [-2.007, 1.419, 2.007], [-4.013, 0.0, 2.007], [0.0, 0.0, 2.007], [-4.013, 4.257, 4.013], [0.0, 4.257, 4.013], [-2.007, 2.838, 4.013], [-6.02, 2.838, 4.013], [-2.007, 1.419, 6.02], [-6.02, 1.419, 6.02], [0.0, 0.0, 6.02], [-4.013, 0.0, 6.02], [-8.015, 4.266, 7.971], [-2.111, 2.849, 8.021], [-5.896, 2.778, 8.125], [-3.998, 4.426, 8.179], [-0.244, 0.169, 9.917], [-2.491, 1.522, 10.056], [-7.891, 2.917, 10.362], [-5.538, 1.295, 10.459], [-5.362, 3.992, 10.778], [-2.623, 4.512, 10.784], [-7.109, 5.496, 12.495], [-3.701, 2.008, 12.57], [-6.551, 2.552, 12.767], [-4.362, 4.936, 12.853], [-1.059, 3.283, 12.967], [-5.187, 0.611, 14.918], [-2.442, 5.282, 14.799], [-7.852, 4.35, 14.985], [-2.467, 2.445, 15.027], [-7.884, 1.515, 14.968], [-5.185, 3.427, 15.019], [-1.16, 3.409, 17.276], [-6.504, 5.309, 17.285], [-3.822, 1.482, 17.263], [-1.163, 0.548, 17.263], [-6.511, 2.459, 17.277], [-3.819, 4.347, 17.248], [-7.836, 1.514, 19.58], [-5.164, 3.401, 19.588], [-2.491, 5.291, 19.566], [-7.837, 4.359, 19.593], [-5.165, 0.564, 19.601], [-2.498, 2.441, 19.6]]}, "structure_relaxed_in_r2scan": {"lattice_angstrom": [[0.0, 5.676, 0.0], [-8.027, 0.0, 0.0], [3.567, -2.943, 37.917]], "species": ["Zr", "Zr", "Zr", "Os", "Os", "Os", "Os", "Ge", "Zr", "Zr", "Zr", "Ge", "Ge", "Ge", "Ge", "Zr", "Zr", "Ge", "Ge", "Ge", "Ge", "Ge", "Ge", "Ge", "Ge", "Ge", "Ge", "Ge", "Ge", "Ge", "Ge", "Ge", "Ge", "Ge", "Ge", "Ge", "Ge", "Ge", "Ge", "Ge", "Ge", "Ge", "Ge", "Ge", "Ge", "Ge", "Ge", "Ge", "Ge", "Ge", "Ge", "Ge", "Ge", "Ge", "Ge", "Ge", "Ge", "Ge", "Zr", "Ge", "Ge", "Zr", "Zr", "Zr", "Os", "Ge", "Ge", "Os", "Zr", "Os", "Os", "Zr", "Zr", "Zr", "Zr", "Zr", "Os", "Os", "Os", "Zr", "Zr", "Zr", "Os", "Os", "Os"], "cartesian_positions_angstrom": [[-2.009, 2.528, -15.98], [-4.706, 0.587, -16.029], [-7.399, 4.406, -16.006], [-2.022, 5.361, -16.007], [-7.385, 1.57, -16.011], [-4.686, 3.422, -15.988], [-6.031, 5.308, -13.818], [-3.492, 1.44, -13.601], [-3.335, 4.31, -13.559], [-0.785, 0.74, -13.619], [-6.05, 2.473, -13.631], [-0.513, 3.563, -13.421], [-6.846, 0.625, -11.571], [-5.569, 4.214, -11.496], [-1.76, 4.538, -11.338], [-2.585, 1.76, -11.016], [-7.836, 2.849, -10.363], [-5.121, 2.007, -10.277], [-3.904, 5.277, -10.099], [-0.449, 0.252, -9.76], [-2.103, 2.593, -8.241], [-6.027, 2.838, -8.023], [-0.125, 4.204, -7.932], [-3.971, 4.183, -7.936], [-6.02, 1.419, -6.02], [-2.007, 1.419, -6.02], [-4.013, 0.0, -6.02], [0.0, 0.0, -6.02], [-4.013, 4.257, -4.013], [0.0, 4.257, -4.013], [-2.007, 2.838, -4.013], [-6.02, 2.838, -4.013], [-2.007, 1.419, -2.007], [-6.02, 1.419, -2.007], [0.0, 0.0, -2.007], [-4.013, 0.0, -2.007], [0.0, 4.257, 0.0], [-4.013, 4.257, 0.0], [-6.02, 2.838, 0.0], [-2.007, 2.838, 0.0], [-6.02, 1.419, 2.007], [-2.007, 1.419, 2.007], [-4.013, 0.0, 2.007], [0.0, 0.0, 2.007], [-4.013, 4.257, 4.013], [0.0, 4.257, 4.013], [-2.007, 2.838, 4.013], [-6.02, 2.838, 4.013], [-2.007, 1.419, 6.02], [-6.02, 1.419, 6.02], [0.0, 0.0, 6.02], [-4.013, 0.0, 6.02], [-8.087, 4.25, 7.956], [-2.169, 2.841, 8.01], [-5.948, 2.818, 8.109], [-4.051, 4.46, 8.208], [-0.171, 0.102, 9.942], [-2.434, 1.439, 10.036], [-7.949, 2.896, 10.391], [-5.607, 1.165, 10.257], [-5.328, 3.807, 10.814], [-2.595, 4.462, 10.758], [-6.988, 5.423, 12.471], [-3.655, 2.031, 12.507], [-6.615, 2.501, 12.73], [-4.276, 5.001, 12.778], [-1.077, 3.284, 12.985], [-5.195, 0.561, 14.884], [-2.449, 5.234, 14.785], [-7.834, 4.32, 14.966], [-2.457, 2.391, 14.995], [-7.884, 1.459, 14.95], [-5.166, 3.381, 14.938], [-1.146, 3.36, 17.275], [-6.486, 5.257, 17.269], [-3.819, 1.429, 17.237], [-1.139, 0.501, 17.264], [-6.495, 2.411, 17.254], [-3.801, 4.293, 17.242], [-7.819, 1.452, 19.584], [-5.154, 3.354, 19.579], [-2.477, 5.239, 19.589], [-7.818, 4.3, 19.597], [-5.153, 0.513, 19.592], [-2.478, 2.387, 19.585]]}}], "notes_on_the_results": {"notes": ["in its cell the two crystals have mixed, so the interface isn't abrupt: the barrier there is that of the mixed layer found, and not of the contact's own crystal and face, and the interface energy includes the heat of that reaction, as far as this thin cell and short search let it go", "the search could add or remove atoms at the chemical potentials given, as if from a reservoir, and the interface energy includes what that gained; had the two crystals been their only source, with pure elements left over, the same cells would give 1.24 J/m², or less if those elements reacted in turn"]}, "run_times": ["structure search with the learned potential PET-MAD, 2 runs (85 to 126 atoms): 339 to 629 s each on 16 vCPUs (AMD EPYC).", "r²SCAN relaxation in our DFT code (85 atoms): 140 s on 16 vCPUs (Intel Xeon).", "r²SCAN single point in our DFT code (85 atoms): 309 s on 16 vCPUs (AMD EPYC)."]}